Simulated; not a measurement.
{"fragment": "AlHI2", "formula": "AlHI2", "face": "IrAl(110)", "about": "Part of a network of reactions for the thermal atomic layer deposition of IrAl on itself. The slab was cut from the crystal at rev-vdW-DF2's lattice (a = 3.006 Å), and is 6.5 Å thick, with its lowest 50% of atoms held and Al and Ir outermost. In rev-vdW-DF2 it had the lowest surface energy, by only 1 to 3%, of 8 endings of 5 low-index faces that aren't polar, each in its smallest cell, at chemical potentials midway between those of the film's equilibria with its two neighbouring solids. In rev-vdW-DF2's tests of this slab with Cl, CO and an adatom, a finer k-mesh than the energies' moved an energy of adsorption by up to 0.04 eV (2.2%), a wider cell (where the site was the same) by 0.02 eV (1.0%), and more held layers by 0.08 eV (4.1%), where the percentages are of those energies' mean size.", "method": "Plane-wave PAW DFT. rev-vdW-DF2 made the structures and vibrations, from starts that learned potentials proposed, and r²SCAN+rVV10, optB88-vdW and RPBE are single points on those structures. optB88-vdW is close kin to rev-vdW-DF2, so their agreement shows little, and RPBE has no dispersion, so it binds large fragments too weakly. A star marks what is adsorbed. Each fragment is alone in its cell on a clean face, where a film that grows is crowded and rough. Energies are electronic, with no zero-point energy unless they say so. The slab is Al32Ir32, with its lowest 32 atoms held, in a cell of 1.02 nm² by 22.5 Å, with a dipole correction. Its k-mesh is 2×2 shifted for structures and 3×3 for energies, which are extrapolated from a Gaussian smearing of 0.2 eV. Each energy had a search for lower electronic states. rev-vdW-DF2's also tested for a magnet, and the other methods have spin only where it found one. Free molecules and solids were relaxed in rev-vdW-DF2 too, in cells and meshes of their own, and each method has one cutoff for them and the slab. Atoms count as bonded within 1.22 times the sum of their covalent radii plus 0.1 Å, and hollows of different stacking aren't told apart. Wavenumbers are with the slab held still, so by the reduced mass the stretch of a bond to one of its atoms is too low, by up to about half where that atom is much the lighter.", "search": "The learned potential PET-MAD relaxed 112 starts, which were made by docking it at random sites. It then tried 64 changes to the lowest. Another learned potential relaxed 144 more starts. DFT relaxed 3 of the proposed structures.", "known_errors": ["Against 9 binding energies of H, O and small molecules on Ru, Rh and Ir, derived from measurements, the mean absolute error was 0.33 eV (29% of the mean size) in rev-vdW-DF2, 0.49 (43%) in r²SCAN+rVV10, 0.33 (29%) in optB88-vdW and 0.29 (25%) in RPBE. In rev-vdW-DF2, all of them were too strong. RPBE's error is mostly that of NH₃ and two alkanes, which it binds too weakly or not at all. In rev-vdW-DF2, 7 differences between them of over 0.2 eV (0.61 on average) were 25% off, and 100% had the right sign. So rev-vdW-DF2 missed our pass mark (0.2 eV and 25%, with differences under 50% off and 85% right in sign). Trends between faces are barely tested. No measured case had a halogen, a precursor or a large ligand, or was on Mo or a compound.", "In all 26 whole reactions that were checked against tabulated enthalpies (of metal halides, carbonyls and RuO₄), all four methods put the way from the gaseous precursor to the film too far uphill, by a mean 1.6 to 1.9 eV a molecule (47% to 57% of the mean size). Their spread doesn't show this error, and how it's shared among the steps is unknown.", "A random 75 early fragments were searched again, about three times as hard and from another seed. In rev-vdW-DF2 that found a state over 0.1 eV lower (3% of a mean formation energy) in 6 of them, by at most 0.8 eV. The larger ones among them had had about 50 to 65 starts on PET-MAD, where later ones have 112."], "first_starts_that_became_something_else_on_PET-MAD": {"AlI* + H* + I*": 43, "AlI2* + H*": 18, "AlHI* + I*": 18, "AlH* + 2 I*": 10}, "adsorption_energy_eV": {"reaction": "AlHI2(g) → AlHI2*", "rev-vdW-DF2": -3.3, "r²SCAN+rVV10": -3.69, "optB88-vdW": -3.21, "RPBE": -2.39, "range": "1.30 eV, 41% of their mean size (0.48 eV without RPBE)", "signs": "agree"}, "formation_energy_eV": {"reaction": "Al(solid) + 2 HI(g) → AlHI2* + 0.5 H2(g)", "rev-vdW-DF2": -4.72, "r²SCAN+rVV10": -5.14, "optB88-vdW": -4.85, "RPBE": -3.84, "range": "1.30 eV, 28% of their mean size (0.42 eV without RPBE)", "signs": "agree"}, "desorption": {"about": "Whole, by detailed balance with an ideal gas, assuming that every collision sticks with no barrier, on 15 sites a nm². It may react sooner. The adsorbate's atoms vibrate harmonically on a rigid slab, with imaginary modes and those under 50 cm⁻¹ raised to that, which understates the entropy of what is loosely bound.", "°C": [200, 300, 400], "rev-vdW-DF2_zero_point_change_on_adsorbing_eV": 0.03, "free_energy_of_adsorption_at_10_Pa_eV": {"rev-vdW-DF2": [-1.95, -1.68, -1.42], "r²SCAN+rVV10": [-2.34, -2.07, -1.81], "optB88-vdW": [-1.86, -1.6, -1.33], "RPBE": [-1.04, -0.78, -0.51]}, "log10_rate_constant_per_s": {"rev-vdW-DF2": [-17.0, -11.1, -7.0], "r²SCAN+rVV10": [-21.3, -14.6, -10.0], "optB88-vdW": [-16.2, -10.4, -6.4], "RPBE": [-7.4, -3.2, -0.2], "range": [13.9, 11.4, 9.8], "range_without_RPBE": [5.1, 4.2, 3.6]}}, "in_rev-vdW-DF2": {"bonded": "Al to 2 Al and 2 Ir; H to 1 Ir", "bonds_to_the_slab_Å": {"Al1–Ir(s)": [2.46, 2.62], "Al1–Al(s)": [2.92, 2.92], "H2–Ir(s)": [1.64]}, "own_bonds_Å": {"Al1–I3": 2.57, "Al1–I4": 2.57}, "bader_charge_e": 0.47, "bader_charges_e": {"Al1": 2.02, "H2": -0.22, "I3": -0.67, "I4": -0.67}, "work_function_eV": {"clean": 5.22, "with_it": 5.41}, "d_band_centre_of_the_bonded_atoms_when_clean_eV": -1.69, "largest_move_of_a_slab_atom_Å": 0.17, "wavenumbers_cm-1": "12 28 31 49 68 111 170 249 344 356 638 1953", "poses_and_their_eV_above_it_on_the_structures_mesh": [["Al to 2 Al and 2 Ir; H to 1 Ir", 0.0], ["Al to 1 Al and 1 Ir; I to 1 Al and 1 Ir; I to 1 Ir", 0.18]], "structure_Å": "Al1 0.00 0.00 1.90; H2 1.17 1.68 1.53; I3 -1.72 1.31 3.28; I4 1.81 -1.18 3.29; Al(s) -1.70 1.42 0.00; Al(s) 1.90 -1.13 0.00; Ir(s) -0.75 -1.06 -0.18; Ir(s) 0.99 1.40 -0.08"}, "doubts": ["Some of these results are doubtful; see the notes after them."], "notes_on_the_results": {"doubts": ["It is 0.18 eV higher in rev-vdW-DF2 in the lowest pose found with no bond past the usual limit.", "In DFT 1 of its 3 starts didn't stay whole, and the lowest of those became AlHI* + I*, so this minimum may be a high and short-lived one, whose energy is no guide to how strongly the face binds it."]}, "run_times": ["a search for a fragment's poses with the learned potential PET-MAD (68 atoms): 445 s on 16 vCPUs (Intel Xeon).", "relaxations with a learned potential, and not DFT (68 atoms): 26 s on one shared H100.", "rev-vdW-DF2 relaxation of a slab, 4 runs (64 to 68 atoms): 18 to 136 s each on 16 vCPUs (AMD EPYC, Intel Xeon).", "rev-vdW-DF2 single point on a slab, with a search for lower electronic states, 3 runs (64 to 68 atoms): 18 to 174 s each on 16 vCPUs (AMD EPYC).", "r²SCAN+rVV10 single point on a slab, with a search for lower electronic states, 2 runs (64 to 68 atoms): 67 to 104 s each on 16 vCPUs (AMD EPYC).", "optB88-vdW single point on a slab, with a search for lower electronic states, 2 runs (64 to 68 atoms): 24 to 90 s each on 16 vCPUs (AMD EPYC, Intel Xeon).", "RPBE single point on a slab, with a search for lower electronic states, 2 runs (64 to 68 atoms): 18 to 30 s each on 16 vCPUs (AMD EPYC).", "rev-vdW-DF2 force constants of an adsorbate by finite differences in the DFT code (68 atoms): 434 s on 16 vCPUs (Intel Xeon)."]}